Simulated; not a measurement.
{"material": "amorphous SiO₂/largely crystalline HfO₂ with an oxide layer of 50% Ac and 50% Zr", "family": "dipole layers between amorphous silica and largely crystalline hafnia", "design": {"dopant": "Zr", "codopant": "Ac", "share": 50}, "added_cations_1e14_per_cm2": {"Ac": 3.63, "Zr": 3.63}, "method": "Learned potentials made this structure. NEP89 quenched the two films, and PET-MAD relaxed them, and then, with every mass set to 25 u, melted the middle of the stack at 5000 K, held it at 3200 K for 4.5 ps, cooled it to 1400 K in 9 ps and then to 100 K, and relaxed it. r²SCAN at 500 eV (PAW, Γ point, dipole correction) then relaxed it for up to 12 steps, towards 0.12 eV/Å. Atoms tagged 0 stayed where the potentials put them, and those tagged 2 moved as one body. The undoped stacks' and crystalline oxides' values were calculated beforehand in the DFT code, with the same PAW files. A threshold shift is the vacuum step of a blank, which is the same stack with a layer of HfO₂, less this stack's.", "check_against_measurements": "This method missed its check: for six elements, differences between mean shifts were 0.32 V off, where 0.25 was allowed and predicting no change gives 0.44. That supports a large change's direction, and not its size. The other quantities are unchecked. No measured shift was compared for Ac. No measured shift was compared for Zr.", "limits": "There is no silicon channel, gate metal or fixed charge, and the layer was put at the interface by hand. The potentials have no explicit long-range electrostatics. PET-MAD's energies favour large dipoles more than r²SCAN's do, so it probably exaggerates differences between layers. The slab's free faces can set its gap. The melt's height is fixed by an assumed volume for each oxide, which the added thickness mostly repeats.", "note": "This is one small glass. Its step scatters from glass to glass by 0.6 to 1.2 V, depending on the layer, so only the mean of many is a prediction. A state's shares are as the DFT code divides it among the atoms, and another division would give other shares.", "zero_of_the_shifts": "The blank only adds HfO₂ to HfO₂, which should shift nothing, yet its vacuum step lies 0.26 ± 0.05 V from that of the stack with no layer, for an unknown cause. So the zero of these shifts is unsure by about that much, and those from the blank were mostly more negative than the measured ones.", "threshold_shift_of_all_cells_V": {"mean": -0.488, "standard_error": 0.071, "cells": 126, "mean_from_the_stack_with_no_layer": -0.225}, "r2SCAN": {"vacuum_step_hafnia_less_silica_eV": 1.034, "slab_gap_eV": 3.468, "highest_filled_state_shares": {"Si": 0.0, "O": 0.96, "Hf": 0.03, "Zr": 0.0, "Ac": 0.01}, "lowest_empty_state_shares": {"Si": 0.02, "O": 0.35, "Hf": 0.06, "Zr": 0.57, "Ac": 0.0}, "threshold_shift_V": -1.43, "largest_force_left_eV_per_angstrom": 0.108, "dopants": {"Ac": {"effective_coordination_number": 6.41, "oxygen_bond_angstrom": 2.592, "share_of_its_oxygens_on_Si": 0.23, "share_of_its_oxygens_on_Hf": 0.88}, "Zr": {"effective_coordination_number": 5.06, "oxygen_bond_angstrom": 2.069, "share_of_its_oxygens_on_Si": 0.47, "share_of_its_oxygens_on_Hf": 0.53}}, "Si_O_Si_bridges": 41, "oxygens_on_one_Si": 14, "O_O_bonds": 0}, "structure_from_the_learned_potentials": {"cell_angstrom": [10.5, 10.5, 31.0], "elements": "Si O O Si Si Si Si O O Si Si O Si O O O O O O Si O O Si O O O O Si O Si O Si O O O O O O Si O O O Si O Si O Si Si O Si O Si Si O O Si O O O O O O O Si O Si O O O O O O O O O O Hf O O O O O O Hf Hf O Hf Hf Hf Hf O Hf O O Hf Hf Hf O O O O O O Hf Hf O O O O O O O Hf O O Hf O O O O O Hf O Hf O O O O O O O Hf O Hf O Hf Hf O O O Hf O Hf Hf O O O Zr O O Ac Ac Zr Zr O O O Zr O O Ac O O O Ac O", "tags": "1110011111001010100011011001101010001010101110000111001010011011011101011112112112111111121112112111212211211121221112212111221212211211211122111111111111111111111111", "positions_angstrom": [[1.786, 7.121, 15.452], [1.897, 8.911, 10.905], [3.951, 9.159, 12.585], [3.596, 3.694, 6.87], [5.059, 10.08, 8.69], [4.368, 6.177, 14.315], [6.506, 3.884, 15.075], [7.826, 0.792, 12.86], [10.019, 2.427, 13.264], [5.356, 8.863, 13.35], [6.963, 6.134, 8.458], [6.933, 4.547, 8.748], [0.824, 10.095, 11.279], [4.485, 0.013, 5.48], [5.719, 10.154, 14.249], [4.47, 0.942, 7.994], [1.784, 0.767, 11.868], [0.477, 1.61, 8.137], [4.698, 9.013, 7.543], [1.615, 8.083, 7.329], [4.455, 4.436, 17.383], [10.241, 5.806, 9.614], [4.222, 6.594, 6.823], [0.105, 4.493, 11.904], [8.196, 3.705, 10.883], [10.227, 4.294, 7.48], [6.672, 10.283, 8.857], [3.515, 8.811, 11.063], [4.456, 4.701, 10.748], [5.058, 1.201, 6.477], [3.697, 5.83, 12.922], [3.952, 9.093, 6.079], [10.335, 10.494, 10.054], [4.401, 7.62, 5.543], [2.312, 8.982, 6.12], [0.42, 6.954, 7.257], [10.422, 3.633, 17.043], [8.428, 6.353, 7.755], [4.394, 3.33, 9.901], [5.656, 6.439, 7.566], [10.371, 9.654, 12.553], [4.059, 3.789, 8.418], [2.922, 1.909, 11.999], [3.269, 2.346, 10.491], [7.267, 3.265, 9.66], [4.502, 2.638, 6.026], [7.608, 0.792, 7.958], [0.862, 3.185, 7.954], [8.03, 2.126, 8.829], [7.136, 7.201, 11.415], [1.181, 7.29, 13.956], [0.807, 4.903, 10.425], [9.959, 5.845, 7.996], [2.048, 3.235, 6.854], [9.292, 8.948, 14.951], [10.395, 0.1, 8.391], [6.924, 7.088, 9.811], [1.39, 3.783, 9.381], [3.802, 5.15, 6.222], [4.305, 9.81, 10.076], [7.787, 2.14, 17.985], [8.996, 0.065, 7.529], [2.179, 3.086, 12.872], [3.579, 5.889, 11.32], [0.916, 9.347, 8.13], [0.659, 3.562, 13.24], [5.843, 2.632, 10.134], [4.062, 7.32, 10.759], [6.688, 1.162, 6.642], [2.037, 5.787, 10.918], [2.917, 7.122, 7.738], [8.74, 7.09, 11.821], [3.886, 10.435, 21.629], [1.488, 3.502, 20.937], [8.608, 6.752, 17.127], [6.787, 0.219, 25.52], [9.598, 5.261, 16.087], [0.21, 1.766, 18.788], [8.717, 5.995, 23.88], [6.214, 6.096, 22.563], [10.228, 10.236, 17.435], [9.981, 3.955, 23.138], [7.641, 4.389, 16.077], [7.671, 3.2, 19.613], [8.984, 6.701, 19.636], [6.037, 4.287, 19.53], [1.792, 10.372, 16.662], [5.261, 6.978, 20.945], [0.217, 2.31, 22.122], [5.315, 5.795, 24.389], [9.938, 8.214, 18.765], [5.63, 2.19, 22.549], [0.169, 5.752, 20.485], [3.628, 9.387, 24.348], [6.97, 10.249, 20.516], [10.385, 5.873, 22.583], [7.654, 7.573, 23.174], [4.134, 2.594, 21.109], [7.778, 9.912, 18.641], [2.048, 4.714, 18.566], [6.7, 4.797, 25.364], [4.471, 7.293, 19.083], [0.42, 7.496, 23.644], [5.547, 9.838, 24.329], [3.334, 0.724, 19.916], [7.032, 6.806, 19.642], [7.461, 2.662, 23.43], [6.502, 8.523, 21.545], [6.801, 1.799, 20.787], [1.356, 0.803, 21.098], [2.039, 2.458, 23.264], [6.721, 8.65, 16.637], [2.792, 0.53, 23.092], [6.113, 7.866, 24.5], [0.712, 4.341, 14.633], [8.661, 8.804, 17.084], [3.578, 7.63, 21.934], [6.433, 0.251, 22.712], [4.673, 4.082, 23.366], [9.085, 5.916, 14.185], [3.561, 6.527, 24.892], [2.956, 4.05, 22.31], [5.184, 0.076, 19.329], [0.093, 10.178, 19.586], [8.596, 9.253, 23.791], [9.94, 0.787, 23.235], [8.286, 0.904, 15.627], [8.952, 2.382, 25.469], [0.738, 6.421, 16.451], [1.888, 5.621, 22.857], [4.508, 1.273, 23.916], [0.341, 3.855, 19.303], [9.068, 7.351, 21.65], [8.229, 0.911, 24.35], [0.565, 1.142, 15.524], [10.256, 9.282, 22.551], [8.354, 4.038, 24.565], [9.406, 2.964, 20.704], [2.132, 9.991, 18.698], [9.07, 10.22, 20.934], [2.511, 7.654, 23.647], [1.506, 9.585, 23.396], [6.13, 1.484, 13.517], [4.04, 3.964, 19.293], [6.639, 5.829, 12.133], [3.368, 0.919, 16.304], [3.156, 6.184, 15.415], [9.843, 7.771, 13.481], [3.235, 2.26, 18.612], [3.748, 5.311, 20.79], [6.035, 6.38, 17.474], [2.594, 3.406, 16.342], [9.438, 0.609, 13.986], [8.306, 4.821, 12.481], [0.828, 8.735, 20.861], [8.949, 4.765, 18.9], [2.202, 8.565, 16.038], [9.581, 1.726, 17.051], [5.408, 5.08, 14.882], [6.477, 8.475, 12.203], [2.148, 7.186, 19.59], [4.344, 1.62, 12.697], [5.128, 7.595, 14.345], [5.755, 2.455, 15.326], [5.884, 0.389, 17.012], [7.128, 3.514, 13.588]]}, "structure_after_r2SCAN": {"cell_angstrom": [10.5, 10.5, 31.0], "elements": "Si O O Si Si Si Si O O Si Si O Si O O O O O O Si O O Si O O O O Si O Si O Si O O O O O O Si O O O Si O Si O Si Si O Si O Si Si O O Si O O O O O O O Si O Si O O O O O O O O O O Hf O O O O O O Hf Hf O Hf Hf Hf Hf O Hf O O Hf Hf Hf O O O O O O Hf Hf O O O O O O O Hf O O Hf O O O O O Hf O Hf O O O O O O O Hf O Hf O Hf Hf O O O Hf O Hf Hf O O O Zr O O Ac Ac Zr Zr O O O Zr O O Ac O O O Ac O", "tags": "1110011111001010100011011001101010001010101110000111001010011011011101011112112112111111121112112111212211211121221112212111221212211211211122111111111111111111111111", "positions_angstrom": [[1.731, 7.041, 15.385], [1.907, 8.88, 10.846], [3.934, 9.075, 12.572], [3.596, 3.694, 6.87], [5.059, 10.08, 8.69], [4.316, 6.104, 14.262], [6.435, 3.794, 15.03], [7.81, 0.747, 12.706], [9.98, 2.409, 13.14], [5.341, 8.773, 13.342], [6.963, 6.134, 8.458], [6.933, 4.547, 8.748], [0.839, 10.054, 11.261], [4.485, 0.013, 5.48], [5.727, 10.058, 14.216], [4.47, 0.942, 7.994], [1.814, 0.717, 11.834], [0.477, 1.61, 8.137], [4.698, 9.013, 7.543], [1.615, 8.083, 7.329], [4.412, 4.38, 17.322], [10.24, 5.811, 9.602], [4.222, 6.594, 6.823], [0.147, 4.484, 11.874], [8.248, 3.709, 10.848], [10.227, 4.294, 7.48], [6.672, 10.283, 8.857], [3.519, 8.787, 11.038], [4.475, 4.707, 10.713], [5.058, 1.201, 6.477], [3.655, 5.835, 12.85], [3.952, 9.093, 6.079], [10.349, 10.489, 10.04], [4.401, 7.62, 5.543], [2.312, 8.982, 6.12], [0.42, 6.954, 7.257], [10.332, 3.533, 16.953], [8.428, 6.353, 7.755], [4.403, 3.322, 9.904], [5.656, 6.439, 7.566], [10.383, 9.594, 12.505], [4.059, 3.789, 8.418], [2.949, 1.859, 12.001], [3.277, 2.349, 10.498], [7.28, 3.272, 9.666], [4.502, 2.638, 6.026], [7.608, 0.792, 7.958], [0.862, 3.185, 7.954], [8.03, 2.126, 8.829], [7.142, 7.137, 11.41], [1.134, 7.217, 13.884], [0.81, 4.91, 10.414], [9.959, 5.845, 7.996], [2.048, 3.235, 6.854], [9.229, 8.927, 14.892], [10.395, 0.1, 8.391], [6.914, 7.073, 9.801], [1.39, 3.783, 9.381], [3.802, 5.15, 6.222], [4.306, 9.817, 10.072], [7.701, 2.057, 17.906], [8.996, 0.065, 7.529], [2.182, 3.019, 12.877], [3.582, 5.899, 11.254], [0.916, 9.347, 8.13], [0.651, 3.509, 13.195], [5.853, 2.629, 10.116], [4.084, 7.315, 10.675], [6.688, 1.162, 6.642], [2.049, 5.816, 10.822], [2.917, 7.122, 7.738], [8.74, 7.05, 11.782], [3.83, 10.336, 21.561], [1.417, 3.364, 20.858], [8.558, 6.665, 17.098], [6.711, 0.089, 25.443], [9.534, 5.189, 16.067], [0.154, 1.67, 18.673], [8.641, 5.865, 23.803], [6.148, 5.952, 22.489], [10.117, 10.16, 17.332], [9.905, 3.825, 23.062], [7.568, 4.338, 16.007], [7.604, 3.092, 19.55], [8.92, 6.588, 19.565], [5.987, 4.204, 19.498], [1.682, 10.27, 16.578], [5.205, 6.831, 20.877], [0.146, 2.184, 22.061], [5.239, 5.665, 24.313], [9.858, 8.128, 18.712], [5.544, 2.067, 22.476], [0.092, 5.619, 20.405], [3.552, 9.256, 24.271], [6.884, 10.127, 20.471], [10.308, 5.744, 22.518], [7.578, 7.443, 23.097], [4.042, 2.462, 21.034], [7.725, 9.859, 18.578], [1.999, 4.512, 18.487], [6.623, 4.666, 25.287], [4.402, 7.155, 19.034], [0.343, 7.366, 23.567], [5.471, 9.708, 24.253], [3.262, 0.617, 19.851], [6.984, 6.707, 19.591], [7.385, 2.532, 23.354], [6.418, 8.393, 21.488], [6.71, 1.68, 20.698], [1.287, 0.692, 21.005], [1.963, 2.328, 23.188], [6.674, 8.604, 16.57], [2.715, 0.4, 23.016], [6.037, 7.736, 24.423], [0.652, 4.287, 14.58], [8.584, 8.718, 17.042], [3.518, 7.498, 21.871], [6.357, 0.121, 22.636], [4.597, 3.952, 23.29], [9.041, 5.881, 14.158], [3.485, 6.396, 24.815], [2.88, 3.926, 22.236], [5.105, -0.111, 19.296], [-0.003, 10.065, 19.515], [8.52, 9.122, 23.714], [9.864, 0.657, 23.158], [8.171, 0.976, 15.423], [8.876, 2.252, 25.392], [0.679, 6.356, 16.388], [1.812, 5.491, 22.781], [4.432, 1.142, 23.84], [0.272, 3.729, 19.239], [9.001, 7.219, 21.577], [8.153, 0.781, 24.274], [0.446, 1.051, 15.412], [10.183, 9.152, 22.485], [8.278, 3.908, 24.488], [9.334, 2.827, 20.624], [2.032, 9.918, 18.6], [8.991, 10.095, 20.878], [2.435, 7.524, 23.571], [1.43, 9.455, 23.319], [6.167, 1.375, 13.518], [4.007, 3.85, 19.212], [6.653, 5.754, 12.108], [3.212, 0.831, 16.163], [3.098, 6.107, 15.342], [9.797, 7.732, 13.457], [3.398, 2.087, 18.476], [3.672, 5.173, 20.729], [5.974, 6.305, 17.398], [2.569, 3.306, 16.25], [9.405, 0.577, 13.902], [8.307, 4.741, 12.516], [0.754, 8.638, 20.788], [8.873, 4.646, 18.809], [2.164, 8.489, 15.94], [9.485, 1.649, 16.956], [5.318, 4.96, 14.774], [6.451, 8.395, 12.184], [2.081, 7.039, 19.545], [4.372, 1.55, 12.676], [5.12, 7.497, 14.321], [5.674, 2.387, 15.289], [5.772, 0.337, 17.018], [7.107, 3.434, 13.558]]}, "run_times": ["melt and quench of 2 cells with the learned potential PET-MAD, 64 runs (166 atoms): 3,029 to 5,940 s each on 4 vCPUs (AMD EPYC, Intel Xeon).", "r²SCAN relaxation, 128 runs (166 atoms): 300 to 3,095 s each on 16 vCPUs (AMD EPYC, Intel Xeon).", "HSE06 single point, 4 runs (166 atoms): 790 to 1,558 s each on 16 vCPUs (AMD EPYC, Intel Xeon)."]}